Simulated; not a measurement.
{"material": "Al0.75Sc0.25N with In on 8.33% of the cation sites, stress-free", "series": ["Wurtzites with 4 In on cation sites, in a cell of 48 formula units, stress-free: the host changes", "Al0.75Sc0.25N with 4 X on cation sites, in a cell of 48 formula units, stress-free: the element X changes", "Al0.75Sc0.25N with n In on cation sites, in a cell of 48 formula units, stress-free: the number n changes"], "method": "Plane-wave PAW DFT in our DFT code, with static nuclei, in a neutral periodic cell of 48 formula units, Al32Sc12In4N48. Structures were searched with the learned potential PET-MAD, which also proposed the steps, and relaxed on r²SCAN+rVV10's forces at the k-point (¼, ¼, ¼). Values in r²SCAN, PBEsol and LDA are each relaxed again in that functional, on its own lattice, and HSE06's are single points on the r²SCAN+rVV10 structures. Energies, gaps and charges are taken on four k-points that include Γ, after a search for lower electronic states, which also tries spin in the main method, and in the others if the gap is narrow. A gap is between the last filled and the first empty level there, a defect's included. The smooth cutoff is centred at 570 eV, or 510 eV in HSE06. The cell's size and c/a are free, and it keeps its hexagonal shape. The cations are in one fixed quasi-random arrangement. Coordinations are Hoppe's effective ones, with their weighted bond lengths. The dopants' and vacancies' sites aren't searched again in the reversed state, so it can differ in energy. Uniform reversal is a climbing elastic band on which the columns of atoms along c are held in step. The atoms are otherwise free. A barrier is its top over the starting state. That top wasn't tested for a second unstable direction, so a lower way may lie beside it. The polarisation is half the charge that a reversal moves along c, by Berry phases. Those phases, and the images' and the reversed state's energies, are at (¼, ¼, ¼). The steepest slope is the field along c at which the band's own path would run downhill throughout. Nothing is relaxed in a field, so it only estimates the intrinsic coercive field. Real films switch by nuclei and moving walls, at lower fields. The free path holds no atoms, and its barrier depends on the cell's size. It was searched with PET-MAD, on which its way between the saddles rests. The other methods have only the saddle that is highest in the main one.", "known_errors": ["The checks against measurements give mean differences, for r²SCAN+rVV10 unless another method is named. Our marks were set beforehand. A value's is in brackets, and changes between compositions or stresses have to be within 50% of their size, with 80% going the right way.", "The polarisation, against the remanent one of AlScN, AlBN, AlYN, AlGdN, GaScN and ZnMgO films: 7% off on 15 values (mark 10%); the changes are 37% off; 6 of 6 go the right way. This met our marks.", "The steepest slope of a uniform reversal's energy against its polarisation, in stress-free cells, against alloy films' coercive fields: 4.0 times as large on 9 values (mark 50%). This missed our marks. In clamped AlScN it's 6 times. Films switch by nuclei and moving walls.", "That slope's relative changes, against those of coercive fields: the changes are 39% off; 12 of 14 go the right way. This met our marks.", "Barriers have no measured values. Other dopants weren't checked, nor the effects of vacancies.", "VASP's r²SCAN+rVV10 differs by 1% on 6 barriers (of 228 meV per formula unit on average).", "In undoped crystals, on 24 barriers (of 409 meV per formula unit on average), the differences from the RPA are 3% for r²SCAN+rVV10, 4% for r²SCAN, 8% for PBEsol, 4% for LDA and 2% for HSE06.", "The free path is searched twice, the second time harder, and the lower sound one is kept. ", "Our DFT code warns that the Berry phases' mesh is coarse, but 2×2×4 k-points changed 7 polarisations by 0.2% at most.", "Another quasi-random arrangement of the dopants changed 12 uniform barriers by 4% on average, and 19 meV per formula unit at most."], "starting_state": {"r²SCAN+rVV10": {"a_A": 3.25, "c_A": 5.077, "c_over_a": 1.562, "mean_u": 0.3891, "least_and_most_buckling_of_a_column_A": [0.36, 0.68], "volume_per_cation_site_A3": 23.22, "by_element": {"Al": {"coordination": 4.0, "bond_A": 1.906, "bader_charge_e": 2.49}, "In": {"coordination": 4.0, "bond_A": 2.122, "bader_charge_e": 1.54}, "Sc": {"coordination": 4.0, "bond_A": 2.078, "bader_charge_e": 1.89}, "N": {"coordination": 3.8, "bond_A": 1.946, "bader_charge_e": -2.26}}}, "gap_eV": {"r²SCAN+rVV10": 3.67, "HSE06": 4.43}}, "uniform_reversal": {"by the layered hexagonal structure": {"motion": "Each buckled layer flattens, and buckles the other way.", "barrier_meV_per_formula_unit": {"r²SCAN+rVV10": 149.9, "r²SCAN": 160.0, "PBEsol": 117.6, "LDA": 113.0, "HSE06": 150.2}, "polarisation_uC_per_cm2": {"r²SCAN+rVV10": 116.9, "r²SCAN": 117.1, "PBEsol": 116.2, "LDA": 117.7}, "steepest_slope_as_a_field_there_and_back_MV_per_cm": {"r²SCAN+rVV10": [19.7, 18.6], "r²SCAN": [20.9, 19.8], "PBEsol": [15.8, 15.3], "LDA": [15.9, 15.2]}, "reversed_state's_energy_meV_per_formula_unit": {"r²SCAN+rVV10": 9.8, "r²SCAN": 9.5, "PBEsol": 8.2, "LDA": 8.7}, "r²SCAN+rVV10": {"anions'_mean_travel_against_the_cations_A": 1.132, "effective_charge_of_an_anion_over_that_travel_e": -2.99, "images": {"charge_switched_uC_per_cm2": [0.0, 7.5, 18.9, 35.8, 60.8, 94.7, 139.1, 163.9, 184.5, 203.0, 216.7, 226.5, 233.8], "energy_meV_per_formula_unit": [0.0, 9.9, 40.3, 86.4, 131.4, 148.6, 149.6, 142.3, 118.2, 80.1, 44.0, 19.1, 9.8], "largest_force_left_eV_per_A": 0.03}}, "top": {"r²SCAN+rVV10": {"a_A": 3.419, "c_A": 4.369, "c_over_a": 1.278, "mean_u": 0.5197, "least_and_most_buckling_of_a_column_A": [-0.1, -0.06], "volume_per_cation_site_A3": 22.11, "by_element": {"Al": {"coordination": 4.3, "bond_A": 1.96, "bader_charge_e": 2.51}, "In": {"coordination": 4.7, "bond_A": 2.156, "bader_charge_e": 1.62}, "Sc": {"coordination": 4.7, "bond_A": 2.11, "bader_charge_e": 1.89}, "N": {"coordination": 4.3, "bond_A": 2.003, "bader_charge_e": -2.28}}}, "gap_eV": {"r²SCAN+rVV10": 2.38, "HSE06": 3.24}}}}, "lowest_free_path_found": {"search": "PET-MAD relaxed 10 paths, towards 1 reversed state. The one that was kept, by its r²SCAN+rVV10 top, began as the route by the layered hexagonal structure, taken by single columns. It has 20 high summits in PET-MAD, of which r²SCAN+rVV10 refined 1.", "barrier_meV_per_formula_unit": {"r²SCAN+rVV10": 77.2, "r²SCAN": 74.7, "PBEsol": 72.8, "LDA": 75.5, "HSE06": 73.8}, "r²SCAN+rVV10": {"barrier_eV_per_cell": 3.71, "barrier_over_the_lowest_uniform_one": 0.52, "columns_at_the_top": {"under a fifth of the way": 4, "on their way": 1, "over four fifths of the way": 19}}, "top": {"r²SCAN+rVV10": {"a_A": 3.268, "c_A": 5.084, "c_over_a": 1.556, "mean_u": 0.5667, "least_and_most_buckling_of_a_column_A": [-0.68, 0.64], "volume_per_cation_site_A3": 23.52, "by_element": {"Al": {"coordination": 3.9, "bond_A": 1.901, "bader_charge_e": 2.49}, "In": {"coordination": 4.0, "bond_A": 2.114, "bader_charge_e": 1.54}, "Sc": {"coordination": 4.0, "bond_A": 2.081, "bader_charge_e": 1.89}, "N": {"coordination": 3.7, "bond_A": 1.942, "bader_charge_e": -2.26}}}, "gap_eV": {"r²SCAN+rVV10": 3.19, "HSE06": 3.95}}}, "changes": {"from": "AlN with Sc on 25% of the cation sites, stress-free", "the barrier to uniform reversal by the layered hexagonal structure, in meV per formula unit": {"r²SCAN+rVV10": 32.5, "r²SCAN": 33.2, "PBEsol": 32.2, "LDA": 33.2, "HSE06": 34.9, "methods_agree_on_the_sign": "yes"}, "the barrier on the lowest free path found, in meV per formula unit": {"r²SCAN+rVV10": 2.0, "r²SCAN": 1.5, "PBEsol": 1.4, "LDA": 2.1, "HSE06": 1.5, "methods_agree_on_the_sign": "too close to tell"}, "the polarisation that reverses by the layered hexagonal structure, in μC/cm²": {"r²SCAN+rVV10": 0.0, "r²SCAN": -0.2, "PBEsol": 0.6, "LDA": 1.1, "methods_agree_on_the_sign": "too close to tell"}}, "r²SCAN+rVV10_structure_at_the_top_by_the_layered_hexagonal_structure": {"cell_A": [[10.256, 0.0, 0.0], [0.0, 11.843, 0.0], [0.0, 0.0, 8.739]], "fractional_positions": {"Al": "0.9972 0.0026 0.9668; 0.1576 0.2466 0.9789; 0.9985 0.1607 0.2218; 0.1666 0.4107 0.2146; 0.9966 0.0004 0.4671; 0.1592 0.2469 0.4557; 0.9961 0.1583 0.7121; 0.0010 0.4985 0.9690; 0.1604 0.9236 0.2213; 0.9977 0.4987 0.4632; 0.1621 0.7551 0.4674; 0.9949 0.6715 0.7107; 0.1582 0.9185 0.7124; 0.3302 0.1694 0.2171; 0.4968 0.4115 0.2207; 0.5045 0.2470 0.4625; 0.3321 0.4993 0.9694; 0.5043 0.7538 0.9612; 0.5026 0.9213 0.2210; 0.5047 0.7566 0.4722; 0.5056 0.9191 0.7130; 0.8403 0.2402 0.9680; 0.6706 0.1617 0.2272; 0.6710 0.9986 0.4643; 0.8348 0.2413 0.4659; 0.6707 0.1585 0.7082; 0.8344 0.7560 0.9568; 0.8376 0.9228 0.2238; 0.6672 0.5017 0.4636; 0.8342 0.7573 0.4755; 0.6720 0.6780 0.7076; 0.8360 0.9202 0.7097", "In": "0.1620 0.4113 0.7193; 0.9967 0.6695 0.2206; 0.8340 0.4103 0.7158; 0.6705 0.5076 0.9714", "Sc": "0.1574 0.7529 0.9677; 0.3286 0.9975 0.9705; 0.5057 0.2467 0.9772; 0.3323 0.9986 0.4663; 0.3297 0.1679 0.7182; 0.5080 0.4151 0.7182; 0.3378 0.6700 0.2193; 0.3301 0.4952 0.4665; 0.3353 0.6753 0.7168; 0.6740 0.9962 0.9710; 0.8330 0.4065 0.2203; 0.6675 0.6757 0.2251", "N": "0.9990 0.0013 0.2311; 0.1615 0.2456 0.2223; 0.0010 0.1626 0.4725; 0.1515 0.4070 0.4639; 0.9978 0.9998 0.7238; 0.1489 0.2369 0.7344; 0.9981 0.1623 0.9829; 0.1651 0.4160 0.9870; 0.0088 0.4924 0.2269; 0.1704 0.7657 0.2333; 0.9990 0.6659 0.4832; 0.1525 0.9156 0.4764; 0.9990 0.5148 0.7281; 0.1524 0.7586 0.7219; 0.9818 0.6604 0.9656; 0.1514 0.9236 0.9795; 0.3319 0.0029 0.2269; 0.5022 0.2447 0.2334; 0.3301 0.1793 0.4700; 0.5102 0.4091 0.4722; 0.3317 0.9883 0.7239; 0.5154 0.2394 0.7239; 0.3220 0.1732 0.9846; 0.4901 0.4188 0.9866; 0.3314 0.4881 0.2251; 0.5008 0.7654 0.2350; 0.3331 0.6781 0.4770; 0.5123 0.9172 0.4763; 0.3372 0.5020 0.7325; 0.5140 0.7604 0.7203; 0.3442 0.6654 0.9757; 0.5004 0.9094 0.9798; 0.6691 0.9991 0.2328; 0.8353 0.2330 0.2361; 0.6675 0.1623 0.4709; 0.8333 0.4127 0.4706; 0.6700 0.9983 0.7205; 0.8335 0.2292 0.7198; 0.6826 0.1679 0.9859; 0.8493 0.4023 0.9789; 0.6546 0.4964 0.2383; 0.8313 0.7686 0.2395; 0.6687 0.6705 0.4797; 0.8347 0.9221 0.4786; 0.6674 0.5193 0.7155; 0.8348 0.7580 0.7142; 0.6706 0.6875 0.9706; 0.8483 0.9122 0.9765"}}, "run_times": ["one route's r²SCAN+rVV10 relaxations and elastic bands in our DFT code, with starts and steps from PET-MAD (96 atoms): 911 s on 8 vCPUs (AMD EPYC).", "a search for paths with PET-MAD, and its r²SCAN+rVV10 saddles in our DFT code, 2 runs (96 atoms): 1,996 to 7,124 s each on 16 vCPUs (AMD EPYC, Intel Xeon).", "r²SCAN+rVV10 single points in our DFT code, with a search for lower electronic states and Bader charges (96 atoms): 370 s on 16 vCPUs (AMD EPYC).", "the phases, bands and saddle relaxed again in r²SCAN, in our DFT code, with steps from PET-MAD (96 atoms): 498 s on 8 vCPUs (AMD EPYC).", "r²SCAN single points in our DFT code, with a search for lower electronic states (96 atoms): 110 s on 16 vCPUs (AMD EPYC).", "the phases, bands and saddle relaxed again in PBEsol, in our DFT code, with steps from PET-MAD (96 atoms): 553 s on 8 vCPUs (AMD EPYC).", "PBEsol single points in our DFT code, with a search for lower electronic states (96 atoms): 60 s on 16 vCPUs (AMD EPYC).", "the phases, bands and saddle relaxed again in LDA, in our DFT code, with steps from PET-MAD (96 atoms): 422 s on 8 vCPUs (AMD EPYC).", "LDA single points in our DFT code, with a search for lower electronic states (96 atoms): 32 s on 16 vCPUs (AMD EPYC).", "HSE06 single points in our DFT code, with a search for lower electronic states (96 atoms): 32 s on one H200.", "r²SCAN+rVV10 single points in our DFT code, with a search for lower electronic states and Berry phases (96 atoms): 329 s on 16 vCPUs (AMD EPYC).", "r²SCAN single points in our DFT code, with a search for lower electronic states and Berry phases (96 atoms): 303 s on 16 vCPUs (AMD EPYC).", "PBEsol single points in our DFT code, with a search for lower electronic states and Berry phases (96 atoms): 80 s on 16 vCPUs (AMD EPYC).", "LDA single points in our DFT code, with a search for lower electronic states and Berry phases (96 atoms): 107 s on 16 vCPUs (AMD EPYC)."]}